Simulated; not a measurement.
{"formula": "BaLaBS4", "space_group": "P2_1/m", "property": "lattice thermal conductivity", "of": {"temperature_K": 300}, "method": {"name": "the phonons' Boltzmann equation with three-phonon, four-phonon and isotope scattering, and wave-like tunnelling between branches, on forces from r²SCAN", "program": "The DFT code, phono3py 4.13 and FourPhonon 1.3, with our own scripts for the force constants", "known_error": "In our test of r²SCAN near 300 K on 7 crystals with such strongly damped phonons, it was typically a factor of 1.4 from the measured value, and mostly too low."}, "notes": ["The crystal is taken as perfectly ordered, and any mixing of its elements on one kind of site, as in a solid solution, would usually lower the conductivity, and greatly if their masses differ widely.", "The conductivity is a mean over directions, for the perfect lattice as it is at 0 K, whether or not that survives to this temperature.", "The force constants were fitted to the forces in 100 randomly displaced supercells, with Born charges found by perturbation theory with r²SCAN.", "The strongest bonds set the cubic forces' share, which says little of a loosely held atom.", "The carriers' medians are weighted by the heat that each mode carries, and that of the free path needn't be the product of the other two. These medians follow whichever modes still carry the heat, so more scattering can raise them.", "Branches are counted from the lowest at each wavevector.", "The phonons' mesh has 567 wavevectors, and a listed mode's share of the heat is that of all its equivalent wavevectors together. The modes nearest Γ also stand for the longer waves that the mesh misses, so their shares, and those of the lowest frequencies, depend on the mesh. The four-phonon rates are sampled at random, so the lifetime and share of a mode that is scattered mostly that way can be far off.", "Tunnelling between branches is in the conductivity, and is left out of the shares of the heat and of the medians.", "An element's sites are numbered in the order in which the structure lists them.", "Wavevectors q are in the reciprocal axes of the conventional cell.", "The remaining notes are on the crystal's structure and ground state.", "The gap in r²SCAN is typically 20 to 30% too narrow, by our tests."], "caution": "Some of these results are doubtful; see the notes after them.", "values": {"conductivity_W_per_m_K": 0.95, "conductivity_by_axis_W_per_m_K": {"a": 0.76, "b": 1.0, "c": 1.1}, "principal_conductivities_W_per_m_K": [0.69, 1.0, 1.1], "isotopically_pure_conductivity_W_per_m_K": 0.96, "conductivity_in_100_nm_grains_W_per_m_K": 0.76, "conductivity_by_axis_within_one_100_nm_grain_W_per_m_K": {"a": 0.62, "b": 0.89, "c": 0.81}, "frequency_below_which_heat_is_carried_in_100_nm_grains_cm-1": {"50%": 40, "90%": 200}, "percent_of_heat_by_the_lowest_three_branches_in_100_nm_grains": 60, "lattice_thermal_diffusivity_mm2_per_s": 0.61, "isochoric_heat_capacity_MJ_per_m3_K": 1.55, "heat_carriers": {"median_free_path_nm": 14, "median_speed_km_per_s": 2.3, "median_lifetime_ps": 5.9, "percent_of_heat_capacity_that_carries_half_the_heat": 0.48}, "frequency_below_which_heat_is_carried_cm-1": {"50%": 35, "90%": 177}, "percent_of_heat_by_frequency_cm-1": {"0 to 50": 67, "50 to 100": 15, "100 to 150": 5, "150 to 200": 6, "200 to 250": 2, "250 to 300": 4, "over 300": 2}, "percent_of_heat_by_branch": {"1": 24, "2": 24, "3": 21, "4": 2, "5": 2, "6": 2, "7 to 42": 25}, "modes_that_carry_the_most_heat": [{"branch": 3, "at": "q = (0, 0, 1/7)", "equivalent_wavevectors": 2, "frequency_cm-1": 27, "speed_km_per_s": 4.5, "lifetime_ps": 31, "percent_of_heat": 6.1}, {"branch": 2, "at": "q = (0, 1/9, 0)", "equivalent_wavevectors": 2, "frequency_cm-1": 16, "speed_km_per_s": 2.7, "lifetime_ps": 48, "percent_of_heat": 3.7}, {"branch": 3, "at": "q = (1/9, 0, 0)", "equivalent_wavevectors": 2, "frequency_cm-1": 23, "speed_km_per_s": 4.2, "lifetime_ps": 17, "percent_of_heat": 3.4}, {"branch": 2, "at": "q = (0, 0, 1/7)", "equivalent_wavevectors": 2, "frequency_cm-1": 15, "speed_km_per_s": 2.6, "lifetime_ps": 48, "percent_of_heat": 3.2}, {"branch": 1, "at": "q = (0, 0, 1/7)", "equivalent_wavevectors": 2, "frequency_cm-1": 14, "speed_km_per_s": 3.2, "lifetime_ps": 31, "percent_of_heat": 3.1}, {"branch": 1, "at": "q = (1/9, 0, −1/7)", "equivalent_wavevectors": 2, "frequency_cm-1": 14, "speed_km_per_s": 2.6, "lifetime_ps": 41, "percent_of_heat": 3.0}, {"branch": 2, "at": "q = (1/9, 0, 0)", "equivalent_wavevectors": 2, "frequency_cm-1": 17, "speed_km_per_s": 3.4, "lifetime_ps": 22, "percent_of_heat": 2.8}, {"branch": 3, "at": "q = (0, 1/9, 1/7)", "equivalent_wavevectors": 4, "frequency_cm-1": 37, "speed_km_per_s": 4.2, "lifetime_ps": 8.6, "percent_of_heat": 2.7}], "heat_capacity_weighted_anharmonic_linewidth_percent_of_frequency": 4.7, "cubic_forces_at_classical_thermal_displacements_percent_of_harmonic": 17, "four_phonon_percent_of_heat_carrying_phonons_scattering": 17, "tunnelling_percent_of_conductivity": 18}, "structure": {"cell": {"a": 6.136, "b": 6.484, "c": 8.634, "beta": 108.96}, "sites": [["Ba", "2e", 0.2011, 0.25, 0.4206], ["La", "2e", 0.281, 0.25, 0.9552], ["B", "2e", 0.6961, 0.25, 0.7986], ["S", "2e", 0.8564, 0.25, 0.0383], ["S", "2e", 0.8943, 0.25, 0.6622], ["S", "4f", 0.4991, 0.509, 0.2482]], "relaxed_in": "r²SCAN", "starting_structure": "a calculated one from the Alexandria database"}, "ground_state": {"method": "r²SCAN", "program": "dft", "energy_above_hull_meV_per_atom": 0, "magnetic_order": "none"}, "notes_on_the_results": {"notes": ["The direction of the lowest principal value lies 4° from the normal to b and c.", "The conductivity would be 23% higher without four-phonon scattering, and unchanged in the relaxation-time approximation.", "Our own correction for the longest sound waves, which phono3py's mesh samples poorly, gives 14% of the conductivity.", "The grains' walls are taken to scatter every phonon. The conductivity in grains includes 0.17 W/(m K) of tunnelling, which was calculated again with the walls' scattering added to the modes' widths. The values by axis within one grain include tunnelling.", "Tunnelling isn't calculated again for the mean values without four-phonon scattering and with one isotope of each element, but is held at 0.17 W/(m K).", "By the fitted force constants, the lowest optical mode at Γ is 47 cm⁻¹, moving the atoms mostly along b, with 60% of its kinetic energy on S (45% on S1 and 12% on S3) and 37% on La; and the lowest mode of the waves that double the cell, at q = (1/2, 0, 1/2), is 36 cm⁻¹, with 56% of its kinetic energy on Ba, 24% on S (12% on S3) and 17% on La. Under 40 cm⁻¹ the fit can be off by tens of cm⁻¹, and can hide a weak instability. A mode can be low because its atoms are heavy, so these shares needn't show which atom is held most loosely.", "At 300 K its phonons are strongly damped. Heat then also shifts their frequencies, which is left out, and can change the value by a third or more.", "A separate calculation of its harmonic spectrum, by frozen waves, found no imaginary mode at its own wavevectors."]}, "run_times": {"this_property": ["Drawing of randomly displaced supercells: 2 s on 4 vCPUs (AMD EPYC).", "r²SCAN single point, 100 runs: from 5 s (56 atoms, 4 k-points) to 26 s (70 atoms, 12 k-points) on 16 vCPUs (AMD EPYC), summing to 20 min.", "r²SCAN single point, 4 runs (42 atoms, 6 k-points): 19 to 21 s each on 4 vCPUs (AMD EPYC), summing to 80 s.", "r²SCAN DFPT permittivity and Born charges with their ground state (14 atoms, 54 k-points, further k-points of its own for the field's response): 20 s on 16 vCPUs (AMD EPYC).", "phono3py and FourPhonon, phonon Boltzmann transport with three-phonon scattering and randomly sampled four-phonon processes, after a fit of force constants to given forces (14 atoms, 567 three-phonon q-points): 4.7 min on 16 vCPUs (Intel Xeon).", "Together these used 6.9 vCPU-hours."]}}